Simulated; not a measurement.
{"series": "Al0.83Sc0.17N with 4 X on cation sites, in a cell of 48 formula units, stress-free", "what_changes": "the element X", "about": "These values are gathered from the members' own records, and the series may have further members that aren't given here. A pair of members is compared in the methods that have both. The methods disagree on it if two put it in opposite orders, each by more than any stated margin, and it's otherwise too close to tell if one is within that margin. Signs are counted likewise. A percentage is null where the mean size is within the margin. Agreement between methods doesn't show that they're right.", "quantities": [{"quantity": "the rock salt phase's energy over the wurtzite phase's, in meV per formula unit", "methods_and_checks": ["DFT, from structures that the learned potential PET-MAD proposed. Each semilocal functional has its own relaxations, and any other method is a single point on those of r²SCAN+rVV10. Rock salt's cations are always quasi-random. The nearest checks against measurements follow, for r²SCAN+rVV10. The dopant's share past which rock salt is lower than wurtzite, against where it first appears in films: 33% off on 4 values (mark 25%). This missed our marks. It's 49% against 35 to 40% in AlScN, 37% against 58% in ZnMgO, and 19% against 30% in AlCrN."], "members": [{"member": "Y", "r²SCAN+rVV10": 230.1, "r²SCAN": 273.8, "PBEsol": 142.5, "LDA": 127.6, "HSE06": 231.6}, {"member": "La", "r²SCAN+rVV10": 329.8, "r²SCAN": 367.9, "PBEsol": 237.3, "LDA": 228.1, "HSE06": 333.8}, {"member": "Lu", "r²SCAN+rVV10": 204.8, "r²SCAN": 250.0, "PBEsol": 121.0, "LDA": 103.5, "HSE06": 211.7}, {"member": "Gd", "r²SCAN+rVV10": 266.0, "r²SCAN": 309.7, "PBEsol": 175.9, "LDA": 162.3, "HSE06": 270.3}, {"member": "In", "r²SCAN+rVV10": 272.3, "r²SCAN": 317.6, "PBEsol": 192.8, "LDA": 177.8, "HSE06": 280.7}, {"member": "Ga", "r²SCAN+rVV10": 255.7, "r²SCAN": 300.7, "PBEsol": 172.3, "LDA": 155.9, "HSE06": 259.6}], "agreement": {"margin": 2.0, "all methods": {"on_each_member's_sign": {"agree": 6, "disagree": 0}, "on_each_pair's_order": {"agree": 15, "disagree": 0}}, "r²SCAN against r²SCAN+rVV10": {"on_each_member's_sign": {"agree": 6, "disagree": 0}, "on_each_pair's_order": {"agree": 15, "disagree": 0}, "mean_difference": 43.5, "mean_absolute_difference_as_percent_of_the_mean_size": 16.7, "mean_absolute_difference_in_changes_between_members_as_percent_of_their_mean_size": 5.5}, "PBEsol against r²SCAN+rVV10": {"on_each_member's_sign": {"agree": 6, "disagree": 0}, "on_each_pair's_order": {"agree": 15, "disagree": 0}, "mean_difference": -86.1, "mean_absolute_difference_as_percent_of_the_mean_size": 33.2, "mean_absolute_difference_in_changes_between_members_as_percent_of_their_mean_size": 11.7}, "LDA against r²SCAN+rVV10": {"on_each_member's_sign": {"agree": 6, "disagree": 0}, "on_each_pair's_order": {"agree": 15, "disagree": 0}, "mean_difference": -101.0, "mean_absolute_difference_as_percent_of_the_mean_size": 38.7, "mean_absolute_difference_in_changes_between_members_as_percent_of_their_mean_size": 7.2}, "HSE06 against r²SCAN+rVV10": {"on_each_member's_sign": {"agree": 6, "disagree": 0}, "on_each_pair's_order": {"agree": 15, "disagree": 0}, "mean_difference": 4.83, "mean_absolute_difference_as_percent_of_the_mean_size": 1.9, "mean_absolute_difference_in_changes_between_members_as_percent_of_their_mean_size": 5.7}}}, {"quantity": "the wurtzite phase's gap, in eV", "methods_and_checks": ["DFT, from structures that the learned potential PET-MAD proposed. Each semilocal functional has its own relaxations, and any other method is a single point on those of r²SCAN+rVV10. The gap counts a defect's level. The nearest checks against measurements follow. The HSE06 gap, against AlScN, AlBN, AlYN and ZnMgO films: 12% off on 13 values (mark 10%); the changes are 39% off; 7 of 8 go the right way. This missed our marks."], "members": [{"member": "Y", "r²SCAN+rVV10": 3.84, "r²SCAN": 3.87, "PBEsol": 3.36, "LDA": 3.35, "HSE06": 4.69}, {"member": "La", "r²SCAN+rVV10": 2.89, "r²SCAN": 2.93, "PBEsol": 2.48, "LDA": 2.46, "HSE06": 3.73}, {"member": "Lu", "r²SCAN+rVV10": 4.02, "r²SCAN": 4.05, "PBEsol": 3.53, "LDA": 3.52, "HSE06": 4.88}, {"member": "Gd", "r²SCAN+rVV10": 3.68, "r²SCAN": 3.71, "PBEsol": 3.23, "LDA": 3.21, "HSE06": 4.51}, {"member": "In", "r²SCAN+rVV10": 3.74, "r²SCAN": 3.75, "PBEsol": 3.18, "LDA": 3.38, "HSE06": 4.5}, {"member": "Ga", "r²SCAN+rVV10": 4.26, "r²SCAN": 4.28, "PBEsol": 3.69, "LDA": 3.75, "HSE06": 5.1}], "agreement": {"margin": 0.03, "all methods": {"on_each_member's_sign": {"agree": 6, "disagree": 0}, "on_each_pair's_order": {"agree": 13, "disagree": 1, "too_close_to_tell": 1}}, "r²SCAN against r²SCAN+rVV10": {"on_each_member's_sign": {"agree": 6, "disagree": 0}, "on_each_pair's_order": {"agree": 15, "disagree": 0}, "mean_difference": 0.0267, "mean_absolute_difference_as_percent_of_the_mean_size": 0.7, "mean_absolute_difference_in_changes_between_members_as_percent_of_their_mean_size": 2.3}, "PBEsol against r²SCAN+rVV10": {"on_each_member's_sign": {"agree": 6, "disagree": 0}, "on_each_pair's_order": {"agree": 14, "disagree": 1}, "mean_difference": -0.493, "mean_absolute_difference_as_percent_of_the_mean_size": 13.2, "mean_absolute_difference_in_changes_between_members_as_percent_of_their_mean_size": 14.3}, "LDA against r²SCAN+rVV10": {"on_each_member's_sign": {"agree": 6, "disagree": 0}, "on_each_pair's_order": {"agree": 14, "disagree": 0, "too_close_to_tell": 1}, "mean_difference": -0.46, "mean_absolute_difference_as_percent_of_the_mean_size": 12.3, "mean_absolute_difference_in_changes_between_members_as_percent_of_their_mean_size": 12.3}, "HSE06 against r²SCAN+rVV10": {"on_each_member's_sign": {"agree": 6, "disagree": 0}, "on_each_pair's_order": {"agree": 14, "disagree": 0, "too_close_to_tell": 1}, "mean_difference": 0.83, "mean_absolute_difference_as_percent_of_the_mean_size": 22.2, "mean_absolute_difference_in_changes_between_members_as_percent_of_their_mean_size": 7.0}}}, {"quantity": "the barrier to uniform reversal by the layered hexagonal structure, in meV per formula unit", "methods_and_checks": ["DFT, from structures that the learned potential PET-MAD proposed. Each semilocal functional has its own relaxations, and any other method is a single point on those of r²SCAN+rVV10. A barrier is its top over the starting state, so it leaves out the larger climb from any lower structure on the way. Barriers have no measured values. The nearest checks against measurements follow, for r²SCAN+rVV10. The steepest slope of a uniform reversal's energy against its polarisation, in stress-free cells, against alloy films' coercive fields: 4.0 times as large on 9 values (mark 50%). This missed our marks. In clamped AlScN it's 6 times. Films switch by nuclei and moving walls. That slope's relative changes, against those of coercive fields: the changes are 39% off; 12 of 14 go the right way. This met our marks."], "members": [{"member": "Y", "r²SCAN+rVV10": 153.4, "r²SCAN": 163.1, "PBEsol": 114.7, "LDA": 110.9, "HSE06": 149.2}, {"member": "La", "r²SCAN+rVV10": 209.7, "r²SCAN": 218.3, "PBEsol": 162.9, "LDA": 161.0, "HSE06": 205.4}, {"member": "Lu", "r²SCAN+rVV10": 139.3, "r²SCAN": 149.3, "PBEsol": 104.2, "LDA": 99.3, "HSE06": 138.8}, {"member": "Gd", "r²SCAN+rVV10": 170.8, "r²SCAN": 180.5, "PBEsol": 129.6, "LDA": 126.2, "HSE06": 167.5}, {"member": "In", "r²SCAN+rVV10": 183.8, "r²SCAN": 194.1, "PBEsol": 149.7, "LDA": 146.4, "HSE06": 183.6}, {"member": "Ga", "r²SCAN+rVV10": 173.9, "r²SCAN": 183.9, "PBEsol": 139.6, "LDA": 135.8, "HSE06": 172.3}], "agreement": {"margin": 2.0, "all methods": {"on_each_member's_sign": {"agree": 6, "disagree": 0}, "on_each_pair's_order": {"agree": 15, "disagree": 0}}, "r²SCAN against r²SCAN+rVV10": {"on_each_member's_sign": {"agree": 6, "disagree": 0}, "on_each_pair's_order": {"agree": 15, "disagree": 0}, "mean_difference": 9.72, "mean_absolute_difference_as_percent_of_the_mean_size": 5.7, "mean_absolute_difference_in_changes_between_members_as_percent_of_their_mean_size": 2.2}, "PBEsol against r²SCAN+rVV10": {"on_each_member's_sign": {"agree": 6, "disagree": 0}, "on_each_pair's_order": {"agree": 15, "disagree": 0}, "mean_difference": -38.4, "mean_absolute_difference_as_percent_of_the_mean_size": 22.3, "mean_absolute_difference_in_changes_between_members_as_percent_of_their_mean_size": 19.7}, "LDA against r²SCAN+rVV10": {"on_each_member's_sign": {"agree": 6, "disagree": 0}, "on_each_pair's_order": {"agree": 15, "disagree": 0}, "mean_difference": -41.9, "mean_absolute_difference_as_percent_of_the_mean_size": 24.4, "mean_absolute_difference_in_changes_between_members_as_percent_of_their_mean_size": 17.6}, "HSE06 against r²SCAN+rVV10": {"on_each_member's_sign": {"agree": 6, "disagree": 0}, "on_each_pair's_order": {"agree": 15, "disagree": 0}, "mean_difference": -2.35, "mean_absolute_difference_as_percent_of_the_mean_size": 1.4, "mean_absolute_difference_in_changes_between_members_as_percent_of_their_mean_size": 7.5}}}, {"quantity": "the barrier on the lowest free path found, in meV per formula unit", "methods_and_checks": ["DFT, from structures that the learned potential PET-MAD proposed. Each semilocal functional has its own relaxations, and any other method is a single point on those of r²SCAN+rVV10. A barrier is its top over the starting state, so it leaves out the larger climb from any lower structure on the way. On a free path the rows of atoms needn't reverse in step, so its barrier depends on the cell's size. The main method is r²SCAN+rVV10. The other methods have only the saddle that is highest in the main one. Barriers have no measured values. The nearest checks against measurements follow, for r²SCAN+rVV10. The steepest slope of a uniform reversal's energy against its polarisation, in stress-free cells, against alloy films' coercive fields: 4.0 times as large on 9 values (mark 50%). This missed our marks. In clamped AlScN it's 6 times. Films switch by nuclei and moving walls. That slope's relative changes, against those of coercive fields: the changes are 39% off; 12 of 14 go the right way. This met our marks."], "members": [{"member": "Y", "r²SCAN+rVV10": 62.6, "r²SCAN": 59.5, "PBEsol": 61.4, "LDA": 64.2, "HSE06": 58.7}, {"member": "La", "r²SCAN+rVV10": 55.8, "r²SCAN": 51.3, "PBEsol": 55.8, "LDA": 59.6, "HSE06": 50.5}, {"member": "Lu", "r²SCAN+rVV10": 66.5, "r²SCAN": 64.1, "PBEsol": 64.0, "LDA": 66.4, "HSE06": 62.2}, {"member": "Gd", "r²SCAN+rVV10": 63.4, "r²SCAN": 60.7, "PBEsol": 61.3, "LDA": 64.0, "HSE06": 59.1}, {"member": "In", "r²SCAN+rVV10": 80.3, "r²SCAN": 77.7, "PBEsol": 77.2, "LDA": 80.2, "HSE06": 77.6}, {"member": "Ga", "r²SCAN+rVV10": 78.3, "r²SCAN": 75.4, "PBEsol": 75.4, "LDA": 78.1, "HSE06": 74.9}], "agreement": {"margin": 2.0, "all methods": {"on_each_member's_sign": {"agree": 6, "disagree": 0}, "on_each_pair's_order": {"agree": 13, "disagree": 0, "too_close_to_tell": 2}}, "r²SCAN against r²SCAN+rVV10": {"on_each_member's_sign": {"agree": 6, "disagree": 0}, "on_each_pair's_order": {"agree": 13, "disagree": 0, "too_close_to_tell": 2}, "mean_difference": -3.03, "mean_absolute_difference_as_percent_of_the_mean_size": 4.5, "mean_absolute_difference_in_changes_between_members_as_percent_of_their_mean_size": 7.1}, "PBEsol against r²SCAN+rVV10": {"on_each_member's_sign": {"agree": 6, "disagree": 0}, "on_each_pair's_order": {"agree": 13, "disagree": 0, "too_close_to_tell": 2}, "mean_difference": -1.97, "mean_absolute_difference_as_percent_of_the_mean_size": 2.9, "mean_absolute_difference_in_changes_between_members_as_percent_of_their_mean_size": 12.2}, "LDA against r²SCAN+rVV10": {"on_each_member's_sign": {"agree": 6, "disagree": 0}, "on_each_pair's_order": {"agree": 13, "disagree": 0, "too_close_to_tell": 2}, "mean_difference": 0.933, "mean_absolute_difference_as_percent_of_the_mean_size": 1.6, "mean_absolute_difference_in_changes_between_members_as_percent_of_their_mean_size": 14.9}, "HSE06 against r²SCAN+rVV10": {"on_each_member's_sign": {"agree": 6, "disagree": 0}, "on_each_pair's_order": {"agree": 13, "disagree": 0, "too_close_to_tell": 2}, "mean_difference": -3.98, "mean_absolute_difference_as_percent_of_the_mean_size": 5.9, "mean_absolute_difference_in_changes_between_members_as_percent_of_their_mean_size": 9.3}}}, {"quantity": "the polarisation that reverses by the layered hexagonal structure, in μC/cm²", "methods_and_checks": ["DFT, from structures that the learned potential PET-MAD proposed. Each semilocal functional has its own relaxations, and any other method is a single point on those of r²SCAN+rVV10. The nearest checks against measurements follow, for r²SCAN+rVV10. The polarisation, against the remanent one of AlScN, AlBN, AlYN, AlGdN, GaScN and ZnMgO films: 7% off on 15 values (mark 10%); the changes are 37% off; 6 of 6 go the right way. This met our marks."], "members": [{"member": "Y", "r²SCAN+rVV10": 114.9, "r²SCAN": 115.1, "PBEsol": 113.5, "LDA": 114.7}, {"member": "La", "r²SCAN+rVV10": 116.2, "r²SCAN": 116.2, "PBEsol": 114.8, "LDA": 116.4}, {"member": "Lu", "r²SCAN+rVV10": 116.0, "r²SCAN": 116.2, "PBEsol": 114.7, "LDA": 115.9}, {"member": "Gd", "r²SCAN+rVV10": 115.6, "r²SCAN": 115.8, "PBEsol": 114.3, "LDA": 115.6}, {"member": "In", "r²SCAN+rVV10": 122.2, "r²SCAN": 122.1, "PBEsol": 121.5, "LDA": 123.2}, {"member": "Ga", "r²SCAN+rVV10": 124.2, "r²SCAN": 124.2, "PBEsol": 123.3, "LDA": 125.0}], "agreement": {"margin": 0.3, "all methods": {"on_each_member's_sign": {"agree": 6, "disagree": 0}, "on_each_pair's_order": {"agree": 13, "disagree": 0, "too_close_to_tell": 2}}, "r²SCAN against r²SCAN+rVV10": {"on_each_member's_sign": {"agree": 6, "disagree": 0}, "on_each_pair's_order": {"agree": 14, "disagree": 0, "too_close_to_tell": 1}, "mean_difference": 0.0833, "mean_absolute_difference_as_percent_of_the_mean_size": 0.1, "mean_absolute_difference_in_changes_between_members_as_percent_of_their_mean_size": 3.5}, "PBEsol against r²SCAN+rVV10": {"on_each_member's_sign": {"agree": 6, "disagree": 0}, "on_each_pair's_order": {"agree": 14, "disagree": 0, "too_close_to_tell": 1}, "mean_difference": -1.17, "mean_absolute_difference_as_percent_of_the_mean_size": 1.0, "mean_absolute_difference_in_changes_between_members_as_percent_of_their_mean_size": 7.5}, "LDA against r²SCAN+rVV10": {"on_each_member's_sign": {"agree": 6, "disagree": 0}, "on_each_pair's_order": {"agree": 13, "disagree": 0, "too_close_to_tell": 2}, "mean_difference": 0.283, "mean_absolute_difference_as_percent_of_the_mean_size": 0.3, "mean_absolute_difference_in_changes_between_members_as_percent_of_their_mean_size": 13.4}}}]}